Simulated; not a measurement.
{"what": "The least recoil energy that knocks Si off a surface, as in sputtering and in the ion step of plasma atomic layer etching", "surface": "amorphous SiO₂ with 4.1 Si–CH₃ per nm²", "kick": "It's given to the Si atom, along the outward normal.", "series": "Other records change the material, its ending, the modifier, its coverage, the kicked atoms or the angle.", "method": "Born–Oppenheimer molecular dynamics in plane-wave PAW DFT, with r²SCAN in VASP, a cutoff of 400 eV and no dipole correction. It has Γ alone, Gaussian smearing of 0.08 eV, whose free energy it follows, and the PAW files C, H, O and Si.", "search": "The kicked atoms are given one common velocity, and the rest start still, at 0 K. Velocity Verlet moves them on VASP's forces, with no thermostat and a time step that keeps each move under about 0.1 Å. As bonds stretch, the electrons are solved again from spin-polarised starts, and a lower state is taken. A trial near the threshold then goes back to about where that state became the lower. The energy that it still gains is added to the outward motion of the kicked atoms and their ligands. A trial ends once the leading atom has turned back, or has come clear, with whatever it carries, by 2.5 Å more than the covalent radii's sum and at least 4 Å, or by 0.8 Å less once it's over the whole slab and pulled by under 0.2 eV/Å. One that does neither in 1.6 ps or 700 steps, or that nears the slab's next image, counts as not leaving. One that is clear counts as leaving if it has energy to spare. That is its kinetic energy along the normal, less the binding that remains and the numerical drift of the total energy, of which a hot molecule, or one with atoms that weren't kicked, is charged only its rise's share. The binding comes from the slab and the fragment calculated apart, each neutral and as it stands. Kicks are tried until one that takes it off and one that doesn't lie within 6%. That assumes that a stronger kick never does less, which can fail where the atom runs into others or can take them with it. Where that seemed likely, a weaker kick was tried too.", "limits": "This is one site and one direction, and counts only the first flight. What leaves is taken to be neutral, and the electrons stay in their lowest state that was found. Their total spin is free to change, which a real flight may be too quick for, and would then cost more. There are no vibrations, which would spread the threshold, and no spin–orbit coupling, which would lower it for a heavy open-shell atom. It isn't the ion energy at which sputtering begins, since an ion passes on only part of its energy, and that has to be turned outwards.", "check_against_measurements": "Three thresholds in r²SCAN were checked against electron-beam damage. A threshold's largest part is the energy to free an atom, which was checked by 24 elements' cohesive energies, without zero-point or spin–orbit terms. In r²SCAN those are a mean of 0.36 eV (6%) off, and the differences between elements 0.51 eV (25%), of which 94% have the right sign. The three thresholds meet the marks that were set beforehand, and those differences miss theirs, of 20%. Neither check has a surface of this sort, so it's unchecked.", "slab": "C₆H₂₄O₅₄Si₂₉, over 145 Å². The slab was cut from a glass that the learned potential PET-MAD-S 1.6 quenched from the melt, and that r²SCAN+rVV10 relaxed to zero stress. Its lower part is held, and the cut bonds there are capped with H or OH. That potential chose which silanols to condense, and annealed the top, and r²SCAN+rVV10 then chose among several forms. CH₃ took the place of every silanol's OH, and one Si bears two. This is one patch of 1.5 nm² of one glass, whose sites differ from each other and from other patches'. It has strained small rings, and hollows about 5 Å deep. Its CH₃ are crowded, so taking one off can also release strain. Its lattice is r²SCAN+rVV10's, from our DFT code. Its free atoms were relaxed in r²SCAN in VASP, to a largest force of 0.04 eV/Å.", "threshold_in_r²SCAN": {"eV": 27.5, "between_eV": [26.75, 28.22], "found": "as the middle of those two kicks, to within 2.7%", "the_Si_leaves_just_above_it_as": "Si", "ratio_to_the_frozen_removal_energy": 1.29}, "the_kicked_atoms": {"about": "In r²SCAN, before the kick. Bonds are judged by distance, up to 1.25 times the covalent radii's sum, but none is counted between a compound's cations, and only one for an H on a non-metal. Bader's charges scatter by about 0.1 e between like atoms.", "kicked_mass_Da": 28.1, "depth_of_the_Si_under_the_highest_atom_Å": 5.6, "bonds_to_the_rest_Å": {"Si–O": [1.62, 1.62, 1.64, 1.65]}, "in_the_way": "Going straight, a kicked Si would pass 1.32 Å from O 55. They're 1.65 Å apart at rest, and their covalent radii sum to 1.77. So it probably has to squeeze past, and the threshold may not be a measure of its bonds alone.", "Bader_charges_e": {"the_kicked_Si": 3.23, "mean_of_the_atoms_that_hold_it": {"O": -1.62}}, "the_slab's_gap_on_these_k_points_eV": 6.2}, "frozen_removal_energy": {"about": "The energy to take the kicked atoms far away with every atom frozen, theirs and the slab's, as single points on the r²SCAN structure. The slab and the free atoms are each neutral, and each the lowest that a few starting spins led to. The other methods start from r²SCAN's electronic states, and only rVV10 has long-range dispersion. Nothing relaxes, so it's more than a desorption energy.", "eV": {"r²SCAN": 21.27, "r²SCAN+rVV10": 21.41, "PBEsol": 21.42, "RPBE": 19.62, "HSE06": 21.21}, "the_methods": "agree that it costs energy", "spread_eV": 1.8, "spread_%_of_r²SCAN's": 8.5, "moments_in_r²SCAN_μB": {"free Si": 2, "the slab that is left": 4.0}}, "trials_in_r²SCAN": [{"kick_eV": 26.75, "outcome": "the Si turned back", "after_fs": 86, "steps_calculated": 73, "highest_rise_Å": 4.32, "gained_by_changes_of_spin_state_eV": 0.03, "drift_of_the_total_energy_%_of_the_kick": 0.5}, {"kick_eV": 28.22, "outcome": "Si leaves", "after_fs": 149, "steps_calculated": 117, "highest_rise_Å": 7.4, "kinetic_energy_along_the_normal_eV": 1.1, "binding_that_remains_eV": 0.19, "spare_eV": 0.91, "gained_by_changes_of_spin_state_eV": 0.03, "drift_of_the_total_energy_%_of_the_kick": 0.0}, {"kick_eV": 30.07, "outcome": "Si leaves", "after_fs": 105, "steps_calculated": 90, "highest_rise_Å": 7.46, "kinetic_energy_along_the_normal_eV": 3.74, "binding_that_remains_eV": 0.22, "spare_eV": 3.39, "gained_by_changes_of_spin_state_eV": 0.04, "drift_of_the_total_energy_%_of_the_kick": 0.4}], "the_slowest_flight_that_left": {"about": "In r²SCAN, after the kick of 28.22 eV. The rise, the kinetic energy and the pull are along the normal, for the centre of mass of the kicked atoms with any ligands that hung on them, less any that have broken away. Their moment is that within the PAW spheres, which hold only part of it.", "columns": ["fs", "rise_Å", "kinetic_energy_eV", "the_cell's_potential_energy_eV", "pull_back_eV_per_Å", "moment_μB"], "rows": [[3.97, 0.54, 24.08, 3.98, 12.12, 0.0], [8.38, 1.07, 18.95, 7.22, 4.71, 0.18], [12.32, 1.51, 16.86, 8.87, 6.46, 0.27], [17.44, 2.02, 13.07, 12.36, 6.44, 0.05], [23.29, 2.54, 10.01, 15.45, 6.07, 0.01], [30.13, 3.06, 6.95, 18.45, 5.48, 0.0], [38.49, 3.58, 4.58, 20.2, 3.39, 0.15], [47.49, 4.05, 3.3, 21.57, 2.3, 0.18], [57.99, 4.51, 2.42, 22.79, 1.56, 0.23], [71.49, 5.02, 1.85, 23.83, 0.55, 0.33], [86.49, 5.53, 1.56, 24.32, 0.5, 0.4], [101.49, 6.01, 1.38, 23.93, 0.29, 0.47], [117.99, 6.5, 1.27, 23.65, 0.21, 0.51], [135.99, 7.02, 1.15, 23.47, 0.19, 0.53]], "hardest_pull_eV_per_Å": 12.28, "at_a_rise_of_Å": 0.63, "as_Si_comes_clear": {"angle_from_the_normal_deg": 16, "kinetic_energy_of_its_sideways_motion_eV": 0.09, "kinetic_energy_of_the_slab_eV": 4.07, "largest_move_of_an_atom_of_the_slab_Å": 1.78}}, "least_energy_of_a_particle_that_could_give_the_kick": {"about": "By the kinematics of one elastic head-on collision, from the r²SCAN threshold. They hold only for one direct hit from behind the atom, as by an electron that has crossed a thin foil, and aren't thresholds for a plasma's ions.", "an_ion_eV": {"He": 62.9, "Ne": 28.2, "Ar": 28.3, "Kr": 36.5, "Xe": 47.3}, "an_electron_keV": 277.0}, "tests_of_the_method": {"The frozen removal energy in r²SCAN on a shifted 2×2 mesh": {"eV": 21.27, "difference_eV": 0.0, "difference_%": 0.0}}, "structure": {"about": "In Å, with atoms counted from 0.", "cell": [[12.048, 0.0, 0.0], [-0.184, 12.041, 0.0], [0.0, 0.0, 25.3]], "symbols": ["O", "Si", "Si", "Si", "O", "Si", "O", "O", "O", "O", "O", "O", "O", "O", "O", "O", "Si", "Si", "Si", "Si", "Si", "Si", "O", "Si", "O", "O", "O", "O", "O", "O", "O", "O", "O", "Si", "O", "O", "Si", "O", "O", "O", "Si", "O", "Si", "O", "Si", "Si", "Si", "Si", "O", "O", "O", "Si", "O", "O", "O", "O", "Si", "O", "O", "O", "O", "Si", "O", "O", "O", "O", "Si", "O", "Si", "O", "Si", "Si", "O", "Si", "Si", "O", "O", "O", "Si", "O", "H", "H", "O", "O", "H", "H", "H", "H", "O", "C", "H", "H", "H", "C", "H", "H", "H", "C", "H", "H", "H", "C", "H", "H", "H", "C", "H", "H", "H", "C", "H", "H", "H"], "positions": [[8.161, 3.645, 3.092], [6.606, 3.958, 3.436], [6.571, 8.685, 3.449], [0.771, 0.764, 3.654], [7.192, 10.182, 3.744], [9.444, 3.98, 4.027], [5.076, 8.57, 4.086], [7.549, 7.546, 4.092], [5.941, 2.668, 4.148], [2.237, 0.405, 4.21], [6.488, 5.182, 4.481], [9.145, 0.083, 4.704], [11.695, 0.874, 4.784], [9.067, 5.368, 4.81], [3.884, 10.753, 4.875], [9.703, 2.679, 4.951], [7.654, 6.183, 4.968], [7.948, 10.878, 5.0], [10.2, 1.178, 5.301], [4.285, 9.267, 5.312], [2.985, 4.307, 5.334], [3.326, 0.06, 5.346], [8.806, 9.659, 5.647], [5.352, 2.524, 5.668], [4.459, 1.175, 5.653], [2.943, 5.9, 5.483], [2.968, 8.441, 5.835], [4.364, 3.757, 5.976], [1.782, 3.62, 6.184], [6.863, 11.426, 6.101], [7.343, 6.438, 6.534], [5.329, 9.28, 6.562], [2.308, 11.819, 6.685], [2.827, 7.035, 6.598], [6.5, 2.623, 6.825], [10.34, 1.099, 6.904], [9.226, 9.482, 7.204], [4.132, 7.031, 7.58], [10.7, 10.05, 7.459], [11.707, 3.284, 7.605], [1.28, 3.341, 7.701], [9.045, 7.969, 7.709], [7.1, 11.454, 7.717], [9.01, 3.144, 7.839], [4.982, 8.391, 7.918], [7.712, 7.077, 7.971], [10.439, 2.342, 7.945], [7.56, 2.412, 8.038], [1.404, 6.83, 7.358], [7.91, 0.844, 8.063], [8.199, 10.351, 8.087], [2.033, 0.313, 8.139], [1.964, 1.948, 8.228], [0.354, 11.837, 8.39], [6.421, 7.94, 8.509], [1.658, 4.604, 8.688], [11.447, 10.609, 8.778], [5.896, 11.218, 8.771], [3.989, 9.243, 8.867], [8.076, 6.006, 9.103], [2.819, 11.657, 9.24], [1.167, 6.163, 8.828], [7.042, 2.725, 9.553], [0.293, 9.349, 9.25], [10.741, 1.779, 9.417], [10.403, 11.214, 9.882], [3.396, 10.305, 9.945], [11.726, 6.203, 9.486], [6.007, 11.186, 10.435], [9.741, 6.952, 11.052], [10.32, 0.673, 10.526], [8.569, 5.85, 10.662], [2.268, 9.594, 10.873], [7.342, 1.822, 10.919], [1.16, 8.551, 10.361], [4.574, 10.653, 10.967], [6.221, 0.666, 10.965], [8.762, 1.001, 10.868], [11.334, 6.639, 11.052], [0.085, 8.024, 11.444], [5.891, 4.253, 2.189], [6.495, 8.504, 2.0], [0.771, 2.226, 2.933], [0.269, 11.59, 2.618], [10.634, 4.226, 3.212], [2.94, 4.14, 3.884], [1.397, 2.37, 2.221], [11.44, 11.547, 2.236], [1.954, 7.212, 9.815], [11.967, 5.389, 12.263], [-0.045, 4.374, 11.869], [0.936, 5.682, 12.538], [11.373, 5.381, 13.182], [7.112, 2.759, 12.484], [7.806, 3.57, 12.677], [6.095, 3.159, 12.521], [7.2, 2.033, 13.3], [9.47, 4.246, 10.784], [10.389, 4.324, 10.201], [9.733, 3.959, 11.801], [8.912, 3.454, 10.316], [7.325, 10.084, 11.072], [7.118, 9.069, 10.727], [8.328, 10.341, 10.739], [7.3, 10.083, 12.166], [11.342, 0.832, 12.043], [11.212, 1.809, 12.516], [11.072, 0.064, 12.773], [0.356, 0.707, 11.811], [7.102, 6.118, 11.751], [6.293, 5.435, 11.479], [7.333, 5.976, 12.81], [6.725, 7.136, 11.629]], "held_atoms": [0, 1, 2, 3, 4, 5, 6, 7, 8, 9, 10, 11, 12, 13, 14, 15, 16, 17, 18, 19, 21, 22, 26, 29, 31, 32, 80, 81, 82, 83, 84, 85, 86, 87], "kicked_atoms": [40], "direction_of_the_kick": [0, 0, 1], "moves_of_over_0.2_Å_by_the_end_of_the_trial_at_28.22_eV": {"O 25": [-0.14, -0.16, 0.3], "O 28": [-0.03, -0.57, -0.52], "Si 33": [0.26, -0.01, 0.12], "O 37": [0.49, -0.07, -0.28], "O 38": [-0.03, -0.19, 0.09], "O 39": [-0.43, 0.34, -0.18], "Si 40": [-0.23, -1.28, 7.4], "O 41": [0.14, -0.14, -0.06], "O 43": [-0.25, 0.04, -0.09], "Si 44": [0.28, -0.07, 0.01], "Si 46": [-0.24, 0.07, -0.07], "O 48": [0.59, -0.16, 0.58], "Si 51": [0.11, -0.36, 0.03], "O 52": [0.52, -0.42, 0.28], "O 53": [0.04, -0.22, -0.09], "O 54": [0.31, 0.11, -0.01], "O 55": [0.52, 0.23, 1.48], "O 58": [0.38, -0.47, 0.36], "O 60": [0.06, -0.84, -0.34], "Si 61": [0.45, 0.09, 0.69], "O 63": [-0.1, 0.01, 0.25], "O 64": [-0.13, 0.16, -0.08], "Si 66": [0.14, -0.42, 0.14], "O 67": [0.38, -0.15, 0.61], "O 72": [-0.01, 0.22, 0.27], "Si 74": [-0.06, 0.29, 0.35], "Si 78": [0.0, 0.24, 0.35], "O 79": [-0.16, 0.35, 0.27], "O 88": [0.13, 0.41, 0.44], "C 89": [-0.45, 0.45, 0.68], "H 90": [0.1, 0.55, 0.97], "H 91": [-1.05, 0.81, 1.19], "H 92": [-0.85, 0.17, 0.12], "H 95": [-0.14, 0.05, -0.15], "H 96": [-0.31, 0.01, 0.0], "H 98": [0.1, 0.08, 0.29], "H 99": [-0.1, 0.13, 0.21], "H 104": [0.18, 0.15, 0.0], "C 105": [0.08, 0.17, -0.12], "H 107": [0.21, 0.11, -0.15], "H 108": [0.06, 0.3, -0.23]}}, "run_times": ["r²SCAN relaxation in VASP (113 atoms): 681 s on 32 vCPUs (AMD EPYC).", "single point in VASP (r²SCAN), 6 runs (112 to 113 atoms): 67 to 1,235 s each on 32 vCPUs (AMD EPYC, Intel Xeon).", "single points of a free atom or molecule in VASP, in several spin states (r²SCAN) (1 atoms): 33 s on 16 vCPUs (AMD EPYC).", "a leg of a r²SCAN trajectory in VASP, 15 runs (113 atoms): 2,292 to 5,255 s each on 32 vCPUs (AMD EPYC, Intel Xeon).", "single points in VASP (r²SCAN, r²SCAN+rVV10, PBEsol, RPBE), 2 runs (112 to 113 atoms): 152 to 312 s each on 32 vCPUs (AMD EPYC, Intel Xeon).", "single points of a free atom or molecule in VASP, in several spin states (r²SCAN, r²SCAN+rVV10, PBEsol, RPBE) (1 atoms): 51 s on 16 vCPUs (AMD EPYC).", "r²SCAN single point in VASP, with Bader's charges by critic2 (113 atoms): 157 s on 32 vCPUs (AMD EPYC).", "single points in VASP (r²SCAN, HSE06), 2 runs (112 to 113 atoms): 304 to 930 s each on 32 vCPUs (AMD EPYC, Intel Xeon).", "single points of a free atom or molecule in VASP, in several spin states (r²SCAN, HSE06) (1 atoms): 46 s on 16 vCPUs (AMD EPYC)."]}